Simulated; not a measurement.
{"formula": "Rb4La3SbS8", "space_group": "R-3m", "property": "electric field gradients and quadrupole couplings", "method": {"name": "r²SCAN+rVV10", "program": "dft", "known_error": "In our tests on 74 crystals, 83 quadrupole couplings of various elements lay typically 10% from the measured ones, and within 25% four times in five, though small ones can be far off."}, "notes": ["The gradients are for atoms at rest. Vzz is the tensor's principal value of largest size. A coupling is the size of eQVzz/h, for the isotope's tabulated quadrupole moment Q (Stone, IAEA, INDC(NDS)-0833, 2021). A site's number counts its element's sites in the structure's order.", "Spin–orbit coupling is left out, which can move the gradients at and beside Sb. In our tests it moved some heavy elements' by next to nothing, and Bi's in Bi₂Se₃ by over half.", "The remaining notes are on the crystal's structure and ground state.", "The gap in r²SCAN+rVV10 is typically 20 to 30% too narrow, by our tests."], "values": {"sites": {"Rb1": {"Vzz_1e21_V_per_m2": -3.96, "asymmetry": 0.0, "isotope": "87Rb", "quadrupole_coupling_size_MHz": 12.8, "highest_NQR_line_MHz": 6.39}, "Rb2": {"Vzz_1e21_V_per_m2": -5.42, "asymmetry": 0.19, "isotope": "87Rb", "quadrupole_coupling_size_MHz": 17.5, "highest_NQR_line_MHz": 8.8}, "La": {"Vzz_1e21_V_per_m2": 7.47, "asymmetry": 0.21, "isotope": "139La", "quadrupole_coupling_size_MHz": 37.2, "highest_NQR_line_MHz": 7.94}, "Sb": {"Vzz_1e21_V_per_m2": -2.62, "asymmetry": 0.0, "Vzz_axis": "along c", "isotope": "121Sb", "quadrupole_coupling_size_MHz": 34.4, "highest_NQR_line_MHz": 10.3}, "S1": {"Vzz_1e21_V_per_m2": 0.64, "asymmetry": 0.0, "isotope": "33S", "quadrupole_coupling_size_MHz": 1.07, "highest_NQR_line_MHz": 0.534}, "S2": {"Vzz_1e21_V_per_m2": 7.75, "asymmetry": 0.05, "isotope": "33S", "quadrupole_coupling_size_MHz": 13.0, "highest_NQR_line_MHz": 6.51}}}, "structure": {"cell": {"a": 8.481, "c": 22.777}, "sites": [["Rb", "3a", 0, 0, 0], ["Rb", "9e", 0.5, 0, 0], ["La", "9d", 0.5, 0, 0.5], ["Sb", "3b", 0, 0, 0.5], ["S", "6c", 0, 0, 0.2342], ["S", "18h", 0.162, 0.838, 0.5662]], "relaxed_in": "r²SCAN+rVV10", "starting_structure": "a calculated one from the Alexandria database"}, "ground_state": {"method": "r²SCAN+rVV10", "program": "dft", "energy_above_hull_meV_per_atom": 25, "magnetic_order": "none"}, "notes_on_the_results": {"notes": ["By Löwdin's projections, Sb's p orbital along the axis of Vzz holds 0.76 electrons, and the two across it 0.72 each on average. These counts move charge from anions to cations, so they compare only between sites with like neighbours, and to about 0.03 electron. In our tests an imbalance of under 0.2 electron followed the gradient poorly."]}, "run_times": {"this_property": ["r²SCAN+rVV10 single point with electric field gradients (16 atoms, 108 k-points): 13 s on 16 vCPUs (Intel Xeon).", "r²SCAN+rVV10 single point (16 atoms, 108 k-points): 17 s on 16 vCPUs (Intel Xeon).", "Together these used 8.0 vCPU-minutes."]}}